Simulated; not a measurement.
{"formula": "Ni2CuGa2", "space_group": "P4/mbm", "property": "plasma frequency and Fermi velocity", "method": {"name": "r²SCAN", "program": "The DFT code and BoltzTraP2 26.3.1", "known_error": "In our tests on 28 metals, its plasma frequencies missed the measured ones by 13% in the median and were mostly too high, most of all in the magnets Fe and FeSn, at 1.7 and 2.6 times the measured."}, "notes": ["BoltzTraP2 interpolated the bands from 417 irreducible k-points. The sums over the Fermi surface are at 300 K, without spin–orbit coupling. The plasma frequency is Drude's, unscreened. All electrons are taken to have one mean free path λ, which isn't calculated. Correlations that make electrons heavier are left out."], "structure": {"cell": {"a": 6.762, "c": 2.712}, "sites": [["Ni", "4g", 0.1347, 0.6347, 0], ["Cu", "2a", 0, 0, 0], ["Ga", "4h", 0.3361, 0.8361, 0.5]], "relaxed_in": "r²SCAN", "starting_structure": "a calculated one from the Alexandria database"}, "values": {"plasma_frequency_eV": 5.33, "rms_fermi_velocity_1e5_m_per_s": 5.74, "resistivity_times_mean_free_path_1e-16_ohm_m2": 11.2, "lowest_plasma_frequency_eV": 4.94, "highest_plasma_frequency_eV": 6.03, "resistivity_times_mean_free_path_along_best_axis_1e-16_ohm_m2": 7.07, "resistivity_times_mean_free_path_along_worst_axis_1e-16_ohm_m2": 15.7}, "ground_state": {"method": "r²SCAN", "program": "dft", "energy_above_hull_meV_per_atom": 96, "magnetic_order": "none"}, "notes_on_the_results": {"notes": ["The plasma frequency is 4.94 eV in the ab plane and 6.03 along c, with a root mean square of 5.33. On their own k-mesh, these sums have 0.41 states per eV and atom at the Fermi level.", "The resistivity times λ is 15.7 × 10⁻¹⁶ Ω m² in the ab plane and 7.07 along c, with a harmonic mean of 11.2."]}, "run_times": {"this_property": ["r²SCAN single point with band energies (10 atoms, 320 k-points, bands at 72 k-points): 16 s on 4 vCPUs (Intel Xeon).", "r²SCAN single point with band energies, 4 runs (10 atoms, 320 k-points): from 6 s (bands at 417 k-points) to 16 s (bands at 320 k-points) on 16 vCPUs, summing to 37 s.", "BoltzTraP2, band interpolation and Boltzmann transport, 3 runs (10 atoms, 7 bands): from 12 s (72 irreducible k-points) to 15 s (170 irreducible k-points) on 4 vCPUs (AMD EPYC), summing to 41 s.", "Together these used 14 vCPU-minutes."]}}